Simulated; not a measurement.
{"formula": "TlSeO4", "space_group": "R32", "property": "effective masses", "method": {"name": "r²SCAN without spin–orbit coupling or phonons, as the bare bands' conductivity masses, averaged over each edge's carriers at 300 K", "program": "The DFT code and BoltzTraP2 26.3.1", "known_error": "We have no test on bands as narrow as its holes', whose masses depend strongly on the functional, and whose real carriers often hop as small polarons, while in our tests the electrons' masses of 12 semiconductors were 8% off HSE06's."}, "notes": ["A carrier's mass is the harmonic mean over directions.", "The distance to the next band is the least at one k-point, among the states within 0.1 eV of the edge.", "Coordinates of k are in the reciprocal axes of the conventional cell.", "The remaining notes are on the crystal's structure and ground state.", "The gap in r²SCAN is typically 20 to 30% too narrow, by our tests."], "caution": "The crystal's structure or ground state is in some doubt; see the notes after the results.", "structure": {"cell": {"a": 5.048, "c": 26.439}, "sites": [["Tl", "3a", 0, 0, 0], ["Tl", "3b", 0, 0, 0.5], ["Se", "6c", 0, 0, 0.2424], ["O", "6c", 0, 0, 0.3037], ["O", "18f", 0.0036, 0.6917, 0.2214]], "relaxed_in": "r²SCAN", "starting_structure": "a calculated one, made by putting other elements into a structure from the Materials Project or the Crystallography Open Database and relaxing it with the learned potential PET-OMat"}, "values": {"electron_mass_mₑ": 0.77, "electron_masses_by_direction_mₑ": {"in the ab plane": 0.72, "along c": 0.89}, "electron_density_of_states_mass_mₑ": 0.73, "effective_density_of_conduction_states_at_300_K_per_cm3": 1.6e+19, "conduction_bottom_at": "zone-boundary point k = (0, 0, 1.5)", "distance_to_the_next_conduction_band_eV": 2.59, "hole_mass_mₑ": 5.6, "hole_masses_by_direction_mₑ": {"in the ab plane": 5.1, "along c": 7.0}, "hole_density_of_states_mass_mₑ": 11, "effective_density_of_valence_states_at_300_K_per_cm3": 8.7e+20, "valence_top_at": "zone-boundary point k = (0.5, 0, 0.5)", "distance_to_the_next_valence_band_eV": 0.39}, "ground_state": {"method": "r²SCAN", "program": "dft", "energy_above_hull_meV_per_atom": 20, "magnetic_order": "none"}, "notes_on_the_results": {"notes": ["The remaining notes are on the crystal's structure and ground state.", "The crystal lies 20 meV per atom above another structure of this formula, one built by analogy with a form of KTlSe₂O₈, in space group R-3."]}, "run_times": {"this_property": ["r²SCAN single point with band energies, 2 runs (12 atoms, 49 k-points): 15 s (bands at 35 k-points) and 18 s (bands at 44 k-points) on 4 vCPUs (Intel Xeon).", "r²SCAN single point with band energies, 3 runs (12 atoms, 49 k-points): from 10 s to 34 s (both of those: bands at 320 k-points) on 16 vCPUs, summing to 69 s.", "BoltzTraP2, band interpolation and Boltzmann transport (12 atoms, 3 bands, 247 irreducible k-points): 5 s on 4 vCPUs (AMD EPYC).", "Together these used 21 vCPU-minutes."]}}